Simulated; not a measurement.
{"formula": "W2CrRh9", "space_group": "P4/mmm", "property": "plasma frequency and Fermi velocity", "method": {"name": "r²SCAN", "program": "The DFT code and BoltzTraP2 26.3.1", "known_error": "In our tests on 28 metals, its plasma frequencies missed the measured ones by 13% in the median and were mostly too high, most of all in the magnets Fe and FeSn, at 1.7 and 2.6 times the measured."}, "notes": ["BoltzTraP2 interpolated the bands from 1944 irreducible k-points. The sums over the Fermi surface are at 300 K, without spin–orbit coupling. The plasma frequency is Drude's, unscreened. All electrons are taken to have one mean free path λ, which isn't calculated. Correlations that make electrons heavier are left out.", "These are the figures of the magnetic order that is given, and can change much with that order.", "The remaining notes are on the crystal's structure and ground state.", "r²SCAN puts the magnetic metals Cr, Fe and Co too low in energy beside many of their compounds, so one that has been made can seem unstable, most of all where that element is among its competing phases.", "r²SCAN can give a metal moments that are too large, or that the real one lacks, and can choose the wrong order."], "caution": "The crystal's structure or ground state is in some doubt; see the notes after the results.", "values": {"plasma_frequency_eV": 4.69, "rms_fermi_velocity_1e5_m_per_s": 4.06, "resistivity_times_mean_free_path_1e-16_ohm_m2": 10.2, "lowest_plasma_frequency_eV": 3.86, "highest_plasma_frequency_eV": 5.06, "resistivity_times_mean_free_path_along_best_axis_1e-16_ohm_m2": 8.7, "resistivity_times_mean_free_path_along_worst_axis_1e-16_ohm_m2": 15.7, "spin_polarisation_of_current_percent": -11}, "structure": {"cell": {"a": 3.827, "c": 11.445}, "sites": [["W", "2g", 0, 0, 0.3278], ["Cr", "1a", 0, 0, 0], ["Rh", "1c", 0.5, 0.5, 0], ["Rh", "2e", 0, 0.5, 0.5], ["Rh", "2h", 0.5, 0.5, 0.3347], ["Rh", "4i", 0, 0.5, 0.1695]], "relaxed_in": "r²SCAN", "starting_structure": "a calculated one from the Alexandria database"}, "ground_state": {"method": "r²SCAN", "program": "dft", "energy_above_hull_meV_per_atom": 15, "magnetic_order": "ferromagnetic", "kind_of_order_is_decided_in_this_method": false}, "notes_on_the_results": {"notes": ["The plasma frequency is 5.06 eV in the ab plane and 3.86 along c, with a root mean square of 4.69.", "The resistivity times λ is 8.70 × 10⁻¹⁶ Ω m² in the ab plane and 15.7 along c, with a harmonic mean of 10.2.", "The mean plasma frequency is 3.13 eV for the majority spin and 3.49 eV for the minority spin, which add in squares. In these sums the two spins have 0.47 and 0.24 states per eV and atom, with root-mean-square velocities of 3.33 and 5.21 × 10⁵ m/s. With one relaxation time, the current's spin polarisation is 11%, in favour of the minority spin.", "The remaining notes are on the crystal's structure and ground state.", "The magnetic order is undecided, since the lowest states are too close to rank with confidence."]}, "run_times": {"this_property": ["r²SCAN single point with band energies, 14 runs (12 atoms, 648 k-points, spin-polarised): from 14 s (bands at 56 k-points) to 62 s (bands at 389 k-points) on 16 vCPUs, summing to 7.8 min.", "BoltzTraP2, band interpolation and Boltzmann transport, 5 runs (12 atoms): from 6 s (26 bands, 56 irreducible k-points) to 44 s (27 bands, 1,944 irreducible k-points) on 4 vCPUs (Intel Xeon), summing to 86 s.", "Together these used 2.2 vCPU-hours."]}}